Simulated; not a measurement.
{"formula": "ZnGa5Bi", "space_group": "P4/mmm", "property": "Bader charges", "method": {"name": "r²SCAN, with Bader's analysis of the density", "program": "our DFT code", "known_error": "In our tests on over 100 crystals, our DFT code's and VASP's mean charges of an element differed by 0.01 e in the median, and by about 0.3 e at most, in perchlorates, where our DFT code's match a calculation with all the electrons."}, "notes": ["A Bader charge is not an oxidation state: in a salt it's usually smaller, and in an alloy it also counts how the atoms share the space.", "Our own script averages the atoms' charges, and gives any maximum of the density on a bond between two like atoms of a non-metal or metalloid to those atoms.", "Electrons between the atoms, as in an electride, count as an atom's unless the density has a maximum there.", "The values leave out spin–orbit coupling."], "values": {"mean_charges_e": {"Zn": 0.11, "Ga": -0.03, "Bi": 0.05}, "mean_basin_volumes_Å3": {"Zn": 15.0, "Ga": 19.0, "Bi": 32.5}}, "structure": {"cell": {"a": 4.059, "c": 8.638}, "sites": [["Zn", "1a", 0, 0, 0], ["Ga", "1c", 0.5, 0.5, 0], ["Ga", "4i", 0, 0.5, 0.2321], ["Bi", "1d", 0.5, 0.5, 0.5]], "relaxed_in": "r²SCAN", "starting_structure": "a calculated one from the Alexandria database"}, "ground_state": {"method": "r²SCAN", "program": "our DFT code", "energy_above_hull_meV_per_atom": 164, "magnetic_order": "none"}, "run_times": {"this_property": ["Our DFT code, r²SCAN single point with Bader charges (7 atoms, 576 k-points): 20 s on 4 vCPUs (AMD EPYC)."]}}